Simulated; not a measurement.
{"formula": "Mg2Si5N8", "space_group": "Cc", "property": "surface energy and band edges", "of": {"face": "(1 1 0)", "terminations": ["SiN (out of SiN2), with N at 0.20 Å beneath it as cut", "SiN, with N (out of SiN2) at 0.14 Å and N at 0.93 Å beneath it as cut"]}, "method": {"name": "r²SCAN on a slab", "program": "dft"}, "notes": ["The cut isn't flat, but goes round some atoms.", "The cut breaks 5.9 Mg–N (2.09 to 2.12 Å) and 5.9 Si–N (1.71 to 1.76 Å) bonds per nm², for the two new faces together.", "The slab's two sides differ, so its energy and stress are their means, and any pair of numbers is in the order of the terminations.", "The slab is bare and stoichiometric. A learned potential (PET-OMat) chose its cut and starting positions, from which r²SCAN relaxed it, with its middle held.", "The remaining notes are on the crystal's structure and ground state.", "The gap in r²SCAN is typically 20 to 30% too narrow, by our tests."], "caution": "Some of these results are doubtful; see the notes after them.", "values": {"mean_surface_energy_J_per_m2": null, "ionisation_energy_eV": null, "electron_affinity_eV": null}, "structure": {"cell": {"a": 14.104, "b": 5.356, "c": 9.542, "beta": 110.98}, "sites": [["Mg", "4a", 0, 0.2368, 0], ["Mg", "4a", 0.0514, 0.2595, 0.6291], ["Si", "4a", 0.0288, 0.2249, 0.3183], ["Si", "4a", 0.2192, 0.0047, 0.0171], ["Si", "4a", 0.2253, 0.3119, 0.271], ["Si", "4a", 0.3319, 0.1856, 0.823], ["Si", "4a", 0.3348, 0.4938, 0.5812], ["N", "4a", 0.0937, 0.0455, 0.4749], ["N", "4a", 0.1007, 0.3964, 0.2335], ["N", "4a", 0.2461, 0.0152, 0.3549], ["N", "4a", 0.2585, 0.2783, 0.1142], ["N", "4a", 0.2898, 0.2257, 0.6319], ["N", "4a", 0.3165, 0.4858, 0.891], ["N", "4a", 0.4561, 0.0886, 0.8958], ["N", "4a", 0.4628, 0.4819, 0.6742]], "relaxed_in": "r²SCAN", "starting_structure": "a calculated one from the Open Quantum Materials Database", "slab": {"atoms": 150, "thickness_A": 24.8, "surface_cell": {"a": 7.54, "b": 9.54, "gamma": 109.6}}}, "ground_state": {"method": "r²SCAN", "program": "dft", "energy_above_hull_meV_per_atom": 56, "magnetic_order": "none"}, "notes_on_the_results": {"notes": ["More than 3.5 Å below the face, neighbouring atoms move 0.8 Å against each other as the slab relaxes, so it may no longer be a piece of this crystal. So its figures are unreliable, and none is given as a value."], "on_the_method": {"known_error": "None applies, since it gives no value."}}, "run_times": {"this_property": ["The learned potential PET-OMat, first guess at the structure, which DFT may not use (30 atoms): 23 s on 4 vCPUs (AMD EPYC).", "The learned potential PET-OMat, screening and relaxations of candidate slabs, 5 runs: from 4.1 min (at most 128 atoms, 1 face) to 10 min (at most 128 atoms, 12 faces) on 16 vCPUs, summing to 30 min.", "r²SCAN single point, 15 runs: from 11 s (30 atoms, 54 k-points) to 9.3 min (150 atoms, 48 k-points, cell with vacuum) on 16 vCPUs (AMD EPYC), summing to 38 min.", "r²SCAN single point, 2 runs (30 atoms): 24 s (36 k-points) and 29 s (48 k-points) on 4 vCPUs (AMD EPYC).", "r²SCAN single point, 2 runs: 20 s (30 atoms, 45 k-points) and 1.9 min (90 atoms, 9 k-points, cell with vacuum) on 4 vCPUs (Intel Xeon 6975P-C).", "r²SCAN single point, 2 runs (30 atoms): 2.4 min (704 k-points) and 2.8 min (720 k-points) on 16 vCPUs.", "r²SCAN relaxation in a fixed cell (90 atoms, 6 k-points, cell with vacuum, 6 steps): 53 s on 16 vCPUs (AMD EPYC).", "r²SCAN relaxation in a fixed cell, 4 runs (cell with vacuum): from 28 s (60 atoms, 9 k-points, 6 steps) to 2.4 min (90 atoms, 35 k-points, 6 steps) on 16 vCPUs (AMD EPYC), summing to 5.4 min.", "r²SCAN single point with band energies (150 atoms, 9 k-points, bands at 17 k-points, cell with vacuum): 2.7 min on 16 vCPUs (AMD EPYC).", "r²SCAN single point with band energies, 2 runs (30 atoms, bands at 1 k-point): 15 s (20 k-points) and 18 s (30 k-points) on 4 vCPUs (AMD EPYC).", "HSE06 single point with band energies (30 atoms, 20 k-points, bands at 3 k-points): 30 s on 16 vCPUs (AMD EPYC).", "HSE06 single point (60 atoms, 12 k-points, cell with vacuum): 1.8 min on 16 vCPUs (AMD EPYC).", "Together these used 23 vCPU-hours.", "These runs were for 5 cuts of its faces together."]}}